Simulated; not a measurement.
{"formula": "Ba3InSb3", "space_group": "Cmce", "property": "relaxed structure and formation energy", "method": {"name": "r²SCAN+rVV10", "program": "dft"}, "notes": ["A learned potential took the relaxation's first steps, and DFT finished it. No distortion of lower symmetry was looked for, except any that an order of spins or orbitals brings, so the crystal may be unstable against one.", "The values with spin–orbit coupling rest on a further run, with no atom moved. All the others leave it out.", "The hull is built from a list of measured and predicted phases of these elements, in the same method. Most of those were relaxed by a learned potential and then loosely by DFT, which in a few left the potential's cell as it was.", "A label such as Ba1 counts that element's sites, in the structure's order.", "The formation energy is relative to bcc Ba, fcc In and rhombohedral Sb.", "Its band edges weren't searched for again with spin–orbit coupling, so its gap with that may be too wide. Its two gaps alone don't show whether spin–orbit coupling has inverted the bands.", "With spin–orbit coupling a gap in r²SCAN+rVV10 is usually too narrow, unless the bands are inverted, so it needn't be nearer the real one than the gap without."], "caution": "Some of these results are doubtful; see the notes after them.", "values": {"formation_energy_eV_per_atom": -1.118, "energy_above_hull_meV_per_atom": 0, "cohesive_energy_eV_per_atom": 3.65, "band_gap_eV": 0.45, "gap_is_direct": true, "least_direct_gap_eV": 0.45, "density_g_per_cm3": 5.28, "volume_Å3_per_atom": 40.11, "magnetic_order": "none", "formation_energy_with_spin_orbit_eV_per_atom": -1.121, "band_gap_with_spin_orbit_eV": 0.29, "least_direct_gap_with_spin_orbit_eV": 0.29, "dimensions_of_bonding": 3, "is_polar": false, "nearest_neighbours_Å": {"In–Sb": 2.85, "Ba–In": 3.45, "Ba–Sb": 3.52}, "neighbours": {"Ba1": "6 Sb at 3.52 to 3.86 Å and 2 In at 3.60 Å", "Ba2": "1 In at 3.45 Å and 6 Sb at 3.52 to 3.84 Å", "In": "4 Sb (2 at 2.85 and 2 at 2.89 Å) and 4 Ba (2 at 3.45 and 2 at 3.60 Å)", "Sb1": "2 In at 2.89 Å (81° apart) and 6 Ba at 3.52 to 3.86 Å", "Sb2": "1 In at 2.85 Å and 6 Ba at 3.52 to 3.78 Å"}, "shortest_distances_of_other_pairs_Å": {"In–In": 3.76}, "lowest_mixture_of_other_formulas": [{"formula": "Ba11InSb9", "space_group": "Iba2", "share_of_atoms": 0.429, "formation_energy_eV_per_atom": -1.273, "structure_is_by_analogy": true}, {"formula": "Ba5In4Sb6", "space_group": "Pmmn", "share_of_atoms": 0.306, "formation_energy_eV_per_atom": -0.953, "structure_is_from": "the Materials Project"}, {"formula": "Ba5In2Sb6", "space_group": "Pbam", "share_of_atoms": 0.265, "formation_energy_eV_per_atom": -1.052, "structure_is_from": "the Materials Project"}], "energy_above_that_mixture_meV_per_atom": -2}, "structure": {"cell": {"a": 21.546, "b": 7.298, "c": 14.285}, "sites": [["Ba", "8f", 0, 0.1905, 0.1455], ["Ba", "16g", 0.1753, 0.1972, 0.8707], ["In", "8d", 0.4127, 0, 0], ["Sb", "8f", 0, 0.2144, 0.3924], ["Sb", "16g", 0.1615, 0.2138, 0.6239]], "relaxed_in": "r²SCAN+rVV10", "before_relaxation": {"source": "a calculated one from the Alexandria database", "space_group": "Cmce", "cell": {"a": 21.82, "b": 7.384, "c": 14.419}, "sites": [["Ba", "8f", 0, 0.1895, 0.1447], ["Ba", "16g", 0.176, 0.1971, 0.8711], ["In", "8d", 0.4126, 0, 0], ["Sb", "8f", 0, 0.2135, 0.3916], ["Sb", "16g", 0.1616, 0.2156, 0.6243]]}}, "notes_on_the_results": {"notes": ["With a gap as narrow as this crystal's, r²SCAN+rVV10 can put the wrong valley lowest, as it does in Ge.", "Another structure of this formula, one built by analogy with a form of Ba₃InAs₃, in space group Pnma, lies 3 meV per atom below the crystal, which counts as a tie, and its volume is about 3% smaller.", "The relaxed crystal is itself among the listed phases, one built by analogy with a form of Ba₃AlSb₃.", "No moments survive from a start with parallel spins.", "The band gap is direct, at Γ.", "In r²SCAN+rVV10, a gap as narrow as this crystal's is often half the real one, or less."], "on_the_method": {"known_error": "On compounds with a large volume per atom in our tests, it missed measured formation enthalpies by 0.06 eV per atom and volumes by 1.7% on average. Its competing phases and elements may have used any of our builds. Put on one zero, their energies agreed within 0.13 meV per atom in nine of ten, but about one magnetic run in fifty ended in another state."}}, "run_times": {"relaxation_and_ground_state": ["The learned potential PET-MAD, first guess at the structure, which DFT may not use (28 atoms): 16 s on 4 vCPUs (Intel Xeon).", "r²SCAN+rVV10 single point (28 atoms, 12 k-points, spin-polarised): 16 s on 16 vCPUs (AMD EPYC).", "r²SCAN+rVV10 single point (28 atoms, 12 k-points): 46 s on 4 vCPUs (Intel Xeon).", "r²SCAN+rVV10 relaxation, 2 runs (28 atoms): 19 s (45 k-points, 2 steps) and 26 s (16 k-points, 5 steps) on 16 vCPUs (AMD EPYC).", "r²SCAN+rVV10 single point with band energies, 2 runs (28 atoms, 24 k-points): 15 s (bands at 4 k-points) and 36 s (bands at 49 k-points) on 16 vCPUs (AMD EPYC).", "r²SCAN+rVV10+SOC single point with band energies (28 atoms, 12 k-points, bands at 7 k-points): 56 s on 16 vCPUs (AMD EPYC).", "Together these used 49 vCPU-minutes."]}}